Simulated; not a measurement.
{"formula": "Ti3Cu", "space_group": "P4/mmm", "property": "plasma frequency and Fermi velocity", "method": {"name": "r²SCAN", "program": "The DFT code and BoltzTraP2 26.3.1", "known_error": "In our tests on 28 metals, its plasma frequencies missed the measured ones by 13% in the median and were mostly too high, most of all in the magnets Fe and FeSn, at 1.7 and 2.6 times the measured."}, "notes": ["BoltzTraP2 interpolated the bands from 735 irreducible k-points. The sums over the Fermi surface are at 300 K, without spin–orbit coupling. The plasma frequency is Drude's, unscreened. All electrons are taken to have one mean free path λ, which isn't calculated. Correlations that make electrons heavier are left out."], "structure": {"cell": {"a": 2.885, "c": 7.535}, "sites": [["Ti", "1a", 0, 0, 0], ["Ti", "2h", 0.5, 0.5, 0.267], ["Cu", "1b", 0, 0, 0.5]], "relaxed_in": "r²SCAN", "starting_structure": "a calculated one from the Alexandria database"}, "values": {"plasma_frequency_eV": 2.94, "rms_fermi_velocity_1e5_m_per_s": 2.82, "resistivity_times_mean_free_path_1e-16_ohm_m2": 17.7, "lowest_plasma_frequency_eV": 2.71, "highest_plasma_frequency_eV": 3.05, "resistivity_times_mean_free_path_along_best_axis_1e-16_ohm_m2": 15.8, "resistivity_times_mean_free_path_along_worst_axis_1e-16_ohm_m2": 23.0}, "ground_state": {"method": "r²SCAN", "program": "dft", "energy_above_hull_meV_per_atom": 37, "magnetic_order": "none"}, "notes_on_the_results": {"notes": ["The plasma frequency is 3.05 eV in the ab plane and 2.71 along c, with a root mean square of 2.94. On their own k-mesh, these sums have 0.65 states per eV and atom at the Fermi level.", "The resistivity times λ is 15.8 × 10⁻¹⁶ Ω m² in the ab plane and 23.0 along c, with a harmonic mean of 17.7."]}, "run_times": {"this_property": ["r²SCAN single point with band energies, 5 runs (4 atoms, 726 k-points): from 9 s (bands at 126 k-points) to 17 s (bands at 735 k-points) on 4 vCPUs, summing to 61 s.", "BoltzTraP2, band interpolation and Boltzmann transport, 3 runs (4 atoms, 5 bands): from 4 s (126 irreducible k-points) to 8 s (735 irreducible k-points) on 4 vCPUs (AMD EPYC), summing to 17 s.", "Together these used 5.2 vCPU-minutes."]}}